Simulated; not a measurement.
{"formula": "TlTiSn2Cl8", "space_group": "P-1", "property": "effective masses", "method": {"name": "r²SCAN+U+rVV10 without spin–orbit coupling or phonons, as the bare bands' conductivity masses, averaged over each edge's carriers at 300 K", "program": "The DFT code and BoltzTraP2 26.3.1"}, "notes": ["A carrier's mass is the harmonic mean over directions.", "The distance to the next band is the least at one k-point, among the states within 0.1 eV of the edge.", "A density-of-states mass is that of one band with both spins which would hold as many carriers.", "The moments are held in their order, which a real crystal may have lost at 300 K. Another order, even of nearly the same energy, can halve or double a heavy mass.", "These masses can depend strongly on the U, and with the same U two codes differed by a quarter in one of our tests. Real carriers in such a crystal may hop as small polarons, which are left out.", "Coordinates of k are in the reciprocal axes of the conventional cell.", "The remaining notes are on the crystal's structure and ground state.", "In our tests on five chlorides and bromides, the gap in r²SCAN with a U was up to 1.5 eV too narrow.", "r²SCAN+U+rVV10 can choose the wrong magnetic order, or give one to a crystal that really has none.", "A U can give moments to a compound with one d electron that really has none, as it does the metal SrVO₃, and VO₂, whose ions really pair."], "caution": "Some of these results are doubtful; see the notes after them.", "structure": {"cell": {"a": 5.925, "b": 6.853, "c": 8.177, "alpha": 92.64, "beta": 106.24, "gamma": 92.93}, "sites": [["Tl", "1a", 0, 0, 0], ["Ti", "1b", 0, 0, 0.5], ["Sn", "2i", 0.4545, 0.4208, 0.7338], ["Cl", "2i", 0.1506, 0.7196, 0.3762], ["Cl", "2i", 0.2006, 0.2157, 0.3614], ["Cl", "2i", 0.2465, 0.5966, 0.9711], ["Cl", "2i", 0.3497, 0.0468, 0.7604]], "relaxed_in": "r²SCAN+U+rVV10 (U = 1.4 eV on Ti)", "starting_structure": "a calculated one from the Alexandria database"}, "values": {"electron_mass_mₑ": 10, "electron_masses_by_direction_mₑ": {"at 12° from the normal to the ab plane": 8.5, "at 13° from [1−10]": 10, "at 13° from [110]": 12}, "electron_density_of_states_mass_mₑ": 7.0, "effective_density_of_conduction_states_at_300_K_per_cm3": 4.7e+20, "conduction_bottom_at": "zone-boundary point k = (−0.5, 0.5, 0.5)", "distance_to_the_next_conduction_band_of_its_spin_eV": 0.0, "distance_to_the_conduction_bottom_of_the_other_spin_eV": 0.51, "hole_mass_mₑ": 5.1, "hole_masses_by_direction_mₑ": {"at 17° from [1−10]": 2.7, "at 17° from [110]": 7.0, "at 15° from the normal to the ab plane": 15}, "hole_density_of_states_mass_mₑ": 4.0, "effective_density_of_valence_states_at_300_K_per_cm3": 2e+20, "valence_top_at": "zone-boundary point k = (−0.5, 0.5, 0.5)", "distance_to_the_next_valence_band_of_its_spin_eV": 0.75, "distance_to_the_valence_top_of_the_other_spin_eV": 0.71}, "ground_state": {"method": "r²SCAN+U+rVV10", "program": "dft", "energy_above_hull_meV_per_atom": 33, "magnetic_order": "ferromagnetic", "kind_of_order_is_decided_in_this_method": false}, "notes_on_the_results": {"notes": ["The remaining notes are on the crystal's structure and ground state.", "The magnetic order is undecided, since the lowest states are too close to rank with confidence."], "on_the_method": {"known_error": "We have no test on magnets or on bands as narrow as its electrons' and holes', whose masses depend strongly on the functional and the U, and whose real carriers often hop as small polarons."}}, "run_times": {"this_property": ["r²SCAN+U+rVV10 single point with band energies, 5 runs (12 atoms, 144 k-points, spin-polarised): from 24 s (bands at 1 k-point) to 61 s (bands at 320 k-points) on 16 vCPUs (Intel Xeon), summing to 3.6 min.", "BoltzTraP2, band interpolation and Boltzmann transport (12 atoms, 3 bands, 347 irreducible k-points): 4 s on 4 vCPUs (AMD EPYC).", "Together these used 58 vCPU-minutes."]}}